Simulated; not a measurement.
{"formula": "LiY2Ir", "space_group": "Fm-3m", "property": "Mössbauer parameters", "of": {"nucleus": "193Ir"}, "method": {"name": "r²SCAN", "program": "dft", "known_error": "In our tests its isomer shifts missed 7 measured ones by 0.12 mm/s on average, of a range of 2.5, but none was in an alloy."}, "notes": ["The parameters are for atoms at rest. They are calculated with harder PAW data than usual. Velocities are for the γ ray of 73 keV.", "The isomer shift is against Ir metal, from the density at the nucleus by a straight line that is fitted to the measured shifts of 7 sites. So few sites make the known error itself unsure, and five of them are complex ions, which we calculated in salts of our own choice.", "The values leave out spin–orbit coupling."], "values": {"sites": {"Ir": {"isomer_shift_mm_per_s": 1.91, "quadrupole_splitting_mm_per_s": 0}}}, "structure": {"cell": {"a": 6.95}, "sites": [["Li", "4a", 0, 0, 0], ["Y", "8c", 0.25, 0.25, 0.25], ["Ir", "4b", 0.5, 0.5, 0.5]], "relaxed_in": "r²SCAN", "starting_structure": "a calculated one from the Open Quantum Materials Database"}, "ground_state": {"method": "r²SCAN", "program": "dft", "energy_above_hull_meV_per_atom": 0, "magnetic_order": "none"}, "notes_on_the_results": {"notes": ["By Löwdin's projections, Ir's d orbitals hold 8.13 electrons. These counts move charge from anions to cations, so they compare only between sites with like neighbours, and to about 0.03 electron."]}, "run_times": {"this_property": ["r²SCAN single point with electric field gradients, 2 runs (4 atoms, 800 eV cutoff): 40 s (17×17×17 k-mesh) and 74 s (23×23×23 k-mesh) on 4 vCPUs (Intel Xeon).", "r²SCAN single point (4 atoms, 14×14×14 k-mesh): 12 s on 4 vCPUs (Intel Xeon).", "Together these used 8.4 vCPU-minutes."]}}